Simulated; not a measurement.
{"formula": "ScRu2Al", "space_group": "Imm2", "property": "Bader charges", "method": {"name": "r²SCAN, with Bader's analysis of the density", "program": "our DFT code", "known_error": "In our tests on over 100 crystals, our DFT code's and VASP's mean charges of an element differed by 0.01 e in the median, and by about 0.3 e at most, in perchlorates, where our DFT code's match a calculation with all the electrons."}, "notes": ["Sites are numbered by element in the order of the structure's list, and are given only where an element's atoms differ by 0.05 e or more.", "A Bader charge is not an oxidation state: in a salt it's usually smaller, and in an alloy it also counts how the atoms share the space.", "Our own script averages the atoms' charges, and gives any maximum of the density on a bond between two like atoms of a non-metal or metalloid to those atoms.", "Electrons between the atoms, as in an electride, count as an atom's unless the density has a maximum there."], "caution": "The crystal's structure or ground state is in some doubt; see the notes after the results.", "values": {"mean_charges_e": {"Sc": 1.46, "Ru": -1.48, "Al": 1.51}, "charges_of_unlike_sites_e": {"Ru1": -1.27, "Ru2": -1.7}, "mean_basin_volumes_Å3": {"Sc": 9.7, "Ru": 21.1, "Al": 8.0}}, "structure": {"cell": {"a": 3.078, "b": 4.232, "c": 9.213}, "sites": [["Sc", "2a", 0, 0, 0], ["Ru", "2a", 0, 0, 0.4901], ["Ru", "2b", 0, 0.5, 0.7544], ["Al", "2b", 0, 0.5, 0.2263]], "relaxed_in": "r²SCAN", "starting_structure": "a calculated one from the Alexandria database"}, "ground_state": {"method": "r²SCAN", "program": "our DFT code", "energy_above_hull_meV_per_atom": 72, "magnetic_order": "none"}, "notes_on_the_results": {"notes": ["The remaining notes are on the crystal's structure and ground state.", "Another structure of this formula, one from Alexandria in space group P4/mmm, lies 64 meV per atom below the crystal."]}, "run_times": {"this_property": ["Our DFT code, r²SCAN single point with Bader charges (4 atoms, 3,888 k-points): 70 s on 4 vCPUs (Intel Xeon)."]}}